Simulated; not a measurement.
{"formula": "KH", "space_group": "Fm-3m", "property": "relaxed structure and ground state", "method": {"name": "vdW-DF-cx", "program": "VASP 6.6.1", "in_general": "The crystal is relaxed with density functional theory in VASP, a plane-wave PAW code, using vdW-DF-cx, a nonlocal van der Waals functional, with spin. DFT starts from a learned potential's guess (PET-MAD or PET-OMat) where that lies near the starting structure, and from the starting structure too where the guess goes far. A few collinear magnetic orders are tried wherever a moment survives, and the relaxation keeps the starting symmetry unless such an order lowers it. All this is at 0 K, for perfectly ordered crystals, without zero-point energy, spin–orbit coupling or a Hubbard U. VASP gives the energies, forces and stresses, and our own optimiser moves the atoms and the cell, with the stress corrected for the finite cutoff."}, "values": {"volume_Å3_per_atom": 22.64, "density_g_per_cm3": 1.47, "formation_energy_eV_per_atom": -0.269, "band_gap_eV": 3.53, "least_direct_gap_eV": 3.53, "magnetic_order": "none"}, "structure": {"cell": {"a": 5.658}, "sites": [["K", "4a", 0, 0, 0], ["H", "4b", 0.5, 0.5, 0.5]], "relaxed_in": "vdW-DF-cx", "starting_structure": "a measured one from the Crystallography Open Database", "before_relaxation": {"space_group": "Fm-3m", "cell": {"a": 5.7}, "sites": [["K", "4a", 0, 0, 0], ["H", "4b", 0.5, 0.5, 0.5]]}}, "measured": ["Measured at an unlisted temperature: a = 5.700 Å (Wyckoff, Crystal Structures, volume 1, 1963; COD 9008653). The relaxed volume is 2.2% smaller."], "notes_on_the_results": {"notes": ["Relaxed KH: space group Fm-3m, 2 atoms in the primitive cell, 22.64 Å³ per atom, 1.47 g/cm³", "Neighbours: K has 6 H at 2.83 Å [KH₆ octahedron]. H has 6 K at 2.83 Å.", "Formation energy: −0.269 eV per atom, from bcc K (space group Im-3m) and H₂ molecules.", "Magnetism: no moments survive from a start with parallel spins.", "Band gap (vdW-DF-cx): 3.53 eV, direct, at L."]}, "run_times": {"this_calculation": ["VASP, vdW-DF-cx single point (2 atoms, 5×5×5 k-mesh, spin-polarised, light settings): 8 s on 16 vCPUs (AMD EPYC).", "The learned potential PET-OMat, finite-difference Hessian to precondition DFT's relaxation, 2 runs (2 atoms): 9 s each on 4 vCPUs (Intel Xeon).", "VASP, vdW-DF-cx relaxation, 2 runs (2 atoms, 3 steps): 16 s (5×5×5 k-mesh) and 26 s (432 k-points) on 16 vCPUs (AMD EPYC).", "VASP, vdW-DF-cx single point with band energies (2 atoms, 6×6×6 k-mesh, bands at 55 k-points): 19 s on 16 vCPUs (AMD EPYC).", "Together these used 20 vCPU-minutes."]}}